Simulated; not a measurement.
{"formula": "Sr3LaCu2O8", "space_group": "Amm2", "property": "vacancy", "of": {"defect": "La vacancy", "charge": 0}, "method": {"name": "r²SCAN supercell, relaxed in a fixed cell", "program": "dft", "known_error": "In 25 pure metals the vacancy's energy was 0.3 eV from the measured one on average and up to 1.1 eV off; no alloy or metallic compound was checked, and of magnetic compounds only two oxides, whose O vacancies were 0.3 and 0.9 eV too high."}, "notes": ["It is in a supercell of 84 atoms that repeats every 10.9 Å.", "In the compound the chemical potential of La is at most its element's, and wherever it is lower, the vacancy costs less by as much."], "caution": "Some of these results are doubtful; see the notes after them.", "structure": {"cell": {"a": 5.446, "b": 5.45, "c": 12.276}, "sites": [["Sr", "2a", 0, 0, 0], ["Sr", "2a", 0, 0, 0.2795], ["Sr", "2b", 0.5, 0, 0.4963], ["La", "2b", 0.5, 0, 0.7763], ["Cu", "2a", 0, 0, 0.637], ["Cu", "2b", 0.5, 0, 0.1363], ["O", "2a", 0, 0, 0.4804], ["O", "2a", 0, 0, 0.7971], ["O", "2b", 0.5, 0, 0.296], ["O", "2b", 0.5, 0, 0.9719], ["O", "8f", 0.2543, 0.2465, 0.6405]], "relaxed_in": "r²SCAN", "starting_structure": "a guess, made by putting other elements into another crystal's structure, and relaxing or resizing it with learned potentials"}, "values": {"formation_energy_with_its_atom_put_in_its_element_eV": 11.99, "the_same_with_no_atom_moved_eV": 13.95, "element_as": "double hcp La (space group P6_3/mmc)", "change_of_net_moment_muB": 0.0}, "ground_state": {"method": "r²SCAN", "program": "dft", "energy_above_hull_meV_per_atom": 11, "magnetic_order": "none"}, "notes_on_the_results": {"notes": ["The energy with no atom moved is rough, since it adds the gain by relaxing as found on the relaxation's coarser k-points.", "Relaxing moves the nearest atoms: 9 O by 0.14 to 0.26 Å outwards.", "The final run's finer k-points raised the vacancy's energy by 0.16 eV, which is included. A learned potential (PET-OMat) gave DFT its first guess. It also pushed the atoms around this vacancy to look for other minima, and the lowest that it reached in that way led DFT to a higher form. Also relaxed: the same site from a pushed guess, 0.40 eV higher (its largest move is O's 2.35 Å and its shortest new contact is O–O at 1.34 Å). That comparison is only on the relaxation's coarser k-points.", "The remaining notes are on the crystal's structure and ground state.", "By the formula's charges, there are holes on its Cu or its anions, which r²SCAN may spread too far. So the real crystal may have moments or a gap, as most other salts with such holes do in our calculations."]}, "run_times": {"this_property": ["The learned potential PET-OMat, relaxations of a supercell with a vacancy (83 atoms, 1 defect position): 76 s on 16 vCPUs (AMD EPYC).", "r²SCAN relaxation in a fixed cell, 4 runs (16 k-points): from 37 s (83 atoms, 5 steps) to 6.2 min (83 atoms, spin-polarised, 9 steps) on 16 vCPUs (AMD EPYC), summing to 8.8 min.", "r²SCAN single point, 7 runs: from 32 s (83 atoms, 16 k-points) to 4.2 min (83 atoms, 16 k-points, spin-polarised) on 16 vCPUs, summing to 14 min.", "r²SCAN single point (14 atoms, 96 k-points): 19 s on 4 vCPUs (Intel Xeon).", "Together these used 6.5 vCPU-hours.", "Its runs, timed or not, include those on the perfect crystal, but not any shared ones behind its element's energy."]}}